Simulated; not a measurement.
{"formula": "Pb2HgCrO6", "space_group": "P-1", "property": "phonon spectrum", "method": {"name": "harmonic phonons by finite displacements in r²SCAN+rVV10", "program": "The DFT code for the forces and phonopy 4.13 for the interpolation, with our own scripts for the force constants and sums", "known_error": "In our tests of r²SCAN on insulators without moments, the highest optical frequency at Γ, without any longitudinal shift, was typically 1.3% from the measured one (91 crystals) and the entropy at 298 K 1.2% (62), with nine in ten within about 6 and 4%, but one soft polar mode was 30% too low."}, "notes": ["The force constants are from frozen waves at 8 distinct wavevectors, on a superlattice that is at least 12 Å across.", "The LO–TO splitting is from Born charges and ε∞ found by perturbation theory with r²SCAN.", "The optical frequencies at Γ are without the shift of the longitudinal modes.", "The sums over the modes are given whether or not the crystal survives to each temperature, and leave out anharmonicity and thermal expansion.", "An instability between the calculated wavevectors could be missed, as could a weak one to a uniform strain.", "The Debye temperature is that of a Debye spectrum with the same mean frequency, and can lie far from the usual one, which rests on the sound waves.", "Wavevectors q are in the reciprocal axes of the conventional cell.", "The vibrations are calculated without spin–orbit coupling, which can shift them with such heavy atoms.", "The remaining notes are on the crystal's structure and ground state.", "The gap in r²SCAN+rVV10 is typically 20 to 30% too narrow, by our tests."], "caution": "Some of these results are doubtful; see the notes after them.", "values": {"has_imaginary_modes": false, "highest_frequency_cm-1": 943, "optical_frequencies_at_gamma_cm-1": [28, 41, 46, 54, 57, 58, 66, 67, 72, 77, 79, 86, 91, 95, 102, 108, 112, 116, 118, 121, 123, 127, 128, 135, 141, 158, 162, 184, 199, 283, 301, 333, 337, 339, 345, 358, 363, 379, 379, 382, 387, 398, 402, 422, 429, 565, 582, 622, 624, 854, 856, 891, 894, 899, 902, 908, 910], "highest_longitudinal_frequency_at_gamma_cm-1": 943, "frequencies_at_zone_boundary_cm-1": {"q = (0, 1/2, 0)": [13, 19, 39, 42, 47, 52, 56, 57, 65, 68, 72, 77, 78, 81, 84, 95, 95, 102, 104, 111, 117, 118, 123, 129, 138, 139, 146, 147, 177, 178, 193, 195, 283, 301, 334, 339, 342, 346, 356, 369, 382, 382, 386, 388, 393, 402, 422, 425, 567, 583, 623, 624, 866, 871, 894, 895, 901, 907, 918, 919], "q = (0, 0, 1/2)": [15, 23, 28, 37, 42, 53, 54, 57, 62, 66, 69, 75, 83, 83, 86, 91, 96, 104, 109, 113, 116, 120, 123, 123, 125, 127, 141, 144, 159, 159, 184, 200, 293, 304, 333, 336, 338, 348, 357, 359, 370, 382, 383, 392, 398, 404, 443, 457, 566, 582, 620, 623, 854, 856, 889, 895, 900, 901, 910, 943], "q = (1/2, 1/2, 0)": [30, 36, 39, 43, 48, 53, 54, 70, 71, 74, 74, 74, 81, 85, 89, 89, 91, 97, 98, 99, 114, 116, 125, 127, 131, 140, 142, 152, 174, 174, 184, 199, 291, 310, 333, 338, 346, 349, 354, 358, 372, 380, 384, 389, 394, 398, 417, 422, 574, 574, 642, 646, 863, 883, 891, 897, 905, 905, 909, 928], "q = (0, 1/2, 1/2)": [32, 33, 40, 46, 49, 52, 56, 63, 64, 68, 77, 77, 82, 84, 85, 95, 97, 100, 104, 109, 113, 116, 126, 126, 135, 140, 145, 147, 178, 182, 188, 190, 289, 303, 331, 332, 344, 349, 352, 356, 372, 381, 386, 390, 394, 398, 438, 443, 567, 583, 621, 622, 866, 869, 891, 893, 900, 907, 918, 928], "q = (1/2, 0, 1/2)": [32, 35, 37, 43, 44, 49, 53, 65, 68, 71, 72, 76, 76, 86, 86, 90, 94, 94, 100, 101, 108, 110, 120, 121, 127, 133, 136, 143, 154, 158, 190, 197, 301, 312, 334, 337, 350, 352, 357, 363, 371, 383, 391, 392, 398, 398, 422, 422, 565, 569, 634, 648, 852, 862, 893, 897, 905, 909, 916, 923], "q = (1/2, 0, 0)": [33, 33, 40, 41, 42, 45, 51, 53, 68, 73, 73, 76, 78, 84, 85, 85, 92, 92, 99, 100, 113, 117, 124, 125, 125, 129, 139, 143, 152, 163, 193, 201, 291, 311, 335, 339, 344, 356, 360, 366, 374, 382, 383, 388, 398, 400, 422, 424, 570, 572, 637, 652, 856, 863, 895, 896, 899, 907, 911, 932], "q = (1/2, 1/2, 1/2)": [35, 39, 42, 47, 50, 57, 59, 65, 71, 73, 76, 78, 82, 82, 84, 86, 90, 97, 99, 100, 114, 114, 125, 128, 133, 135, 142, 146, 167, 178, 190, 196, 304, 313, 336, 336, 346, 349, 352, 357, 372, 378, 388, 388, 397, 398, 414, 422, 566, 576, 636, 644, 864, 880, 899, 899, 902, 905, 907, 924]}, "dispersion_cm-1": {"(ζ, 0, 0)": {"ζ = 0": [0, 0, 0, 28, 41, 46, 54, 58, 58, 66, 68, 72, 77, 79, 86, 94, 102, 102, 108, 116, 118, 121, 123, 125, 127, 131, 135, 141, 158, 172, 193, 199, 283, 301, 337, 338, 345, 345, 358, 364, 379, 380, 386, 387, 398, 404, 423, 429, 579, 582, 622, 644, 856, 858, 891, 897, 902, 908, 909, 935], "ζ = 1/4*": [16, 21, 33, 42, 44, 50, 51, 56, 59, 63, 73, 75, 75, 79, 85, 91, 94, 100, 102, 109, 112, 120, 123, 125, 126, 131, 136, 143, 156, 169, 193, 200, 289, 308, 335, 337, 341, 353, 358, 365, 378, 381, 384, 388, 398, 402, 423, 427, 573, 578, 630, 649, 855, 861, 892, 897, 900, 908, 910, 934], "ζ = 1/2": [33, 33, 40, 41, 42, 45, 51, 53, 68, 73, 73, 76, 78, 84, 85, 85, 92, 92, 99, 100, 113, 117, 124, 125, 125, 129, 139, 143, 152, 163, 193, 201, 291, 311, 335, 339, 344, 356, 360, 366, 374, 382, 383, 388, 398, 400, 422, 424, 570, 572, 637, 652, 856, 863, 895, 896, 899, 907, 911, 932]}, "(0, ζ, 0)": {"ζ = 0": [0, 0, 0, 28, 41, 46, 54, 58, 58, 66, 68, 72, 77, 79, 86, 92, 95, 102, 108, 112, 116, 118, 123, 125, 127, 135, 136, 154, 158, 178, 199, 200, 283, 301, 337, 339, 345, 348, 358, 365, 379, 380, 386, 387, 398, 412, 423, 429, 566, 582, 622, 626, 856, 868, 891, 899, 902, 908, 909, 925], "ζ = 1/4*": [5, 13, 37, 39, 41, 49, 55, 60, 62, 65, 70, 72, 77, 80, 86, 94, 96, 102, 103, 112, 115, 119, 122, 127, 133, 137, 141, 152, 166, 179, 195, 199, 283, 301, 336, 339, 343, 347, 356, 368, 378, 381, 385, 389, 396, 407, 422, 427, 567, 583, 622, 625, 861, 870, 892, 898, 901, 907, 912, 924], "ζ = 1/2": [13, 19, 39, 42, 47, 52, 56, 57, 65, 68, 72, 77, 78, 81, 84, 95, 95, 102, 104, 111, 117, 118, 123, 129, 138, 139, 146, 147, 177, 178, 193, 195, 283, 301, 334, 339, 342, 346, 356, 369, 382, 382, 386, 388, 393, 402, 422, 425, 567, 583, 623, 624, 866, 871, 894, 895, 901, 907, 918, 919]}, "(0, 0, ζ)": {"ζ = 0": [0, 0, 0, 28, 41, 46, 56, 58, 58, 66, 68, 72, 79, 81, 86, 92, 102, 108, 109, 113, 118, 120, 123, 124, 127, 135, 136, 141, 158, 163, 184, 199, 292, 301, 334, 337, 339, 345, 358, 366, 379, 379, 386, 387, 398, 402, 429, 461, 565, 582, 622, 625, 854, 856, 891, 894, 900, 902, 908, 942], "ζ = 1/4*": [7, 17, 27, 28, 42, 49, 55, 56, 62, 67, 68, 72, 80, 83, 87, 90, 99, 106, 108, 116, 116, 119, 123, 123, 126, 130, 140, 143, 158, 161, 184, 200, 292, 303, 333, 336, 339, 346, 357, 364, 371, 382, 384, 391, 398, 403, 435, 460, 565, 582, 621, 624, 854, 856, 890, 895, 900, 902, 909, 942], "ζ = 1/2": [15, 23, 28, 37, 42, 53, 54, 57, 62, 66, 69, 75, 83, 83, 86, 91, 96, 104, 109, 113, 116, 120, 123, 123, 125, 127, 141, 144, 159, 159, 184, 200, 293, 304, 333, 336, 338, 348, 357, 359, 370, 382, 383, 392, 398, 404, 443, 457, 566, 582, 620, 623, 854, 856, 889, 895, 900, 901, 910, 943]}}, "density_of_states": {"bin_width_cm-1": 50, "percent_of_modes": [9, 21, 17, 7, 0, 2, 8, 13, 4, 0, 0, 3, 3, 0, 0, 0, 0, 7, 6]}, "mean_frequency_cm-1": 309, "mean_frequency_by_element_cm-1": {"Pb": 82, "Hg": 98, "Cr": 440, "O": 399}, "debye_temperature_of_the_mean_frequency_K": 593, "widest_gap_cm-1": 199, "branch_groups": [{"branches": 32, "range_cm-1": [0, 201], "kinetic_energy_percent": {"Pb": 37, "O": 37, "Hg": 18}}, {"branches": 2, "range_cm-1": [283, 313], "kinetic_energy_percent": {"O": 97}}, {"branches": 14, "range_cm-1": [330, 461], "kinetic_energy_percent": {"O": 90}}, {"branches": 2, "range_cm-1": [565, 583], "kinetic_energy_percent": {"O": 96}}, {"branches": 2, "range_cm-1": [620, 653], "kinetic_energy_percent": {"O": 93}}, {"branches": 8, "range_cm-1": [852, 943], "kinetic_energy_percent": {"O": 74, "Cr": 26}}], "zero_point_energy_meV_per_atom": 57.5, "vibrational_free_energy_meV_per_atom": {"50 K": 57, "100 K": 52, "200 K": 34, "298 K": 8, "600 K": -110, "1000 K": -323}, "vibrational_entropy_J_per_K_mol_atoms": {"50 K": 5.2, "100 K": 11.9, "200 K": 22.1, "298 K": 29.5, "600 K": 44.7, "1000 K": 56.8}, "isochoric_heat_capacity_J_per_K_mol_atoms": {"50 K": 7.5, "100 K": 12.1, "200 K": 17.2, "298 K": 19.9, "600 K": 23.2, "1000 K": 24.2}, "isochoric_specific_heat_at_298_K_J_per_g_K": 0.26, "mean_on_site_force_constant_N_per_m": {"Pb": 116, "Hg": 239, "Cr": 966, "O": 217}, "rms_displacement_along_one_axis_at_298_K_Å": null, "rms_displacement_along_one_axis_at_0_K_Å": null, "rms_displacement_by_axis_at_298_K_Å": null}, "structure": {"cell": {"a": 6.474, "b": 7.152, "c": 7.609, "alpha": 91.83, "beta": 92.36, "gamma": 111.58}, "sites": [["Pb", "2i", 0.1787, 0.2487, 0.3932], ["Pb", "2i", 0.221, 0.2453, 0.8657], ["Hg", "2i", 0.3134, 0.7999, 0.3669], ["Cr", "2i", 0.2995, 0.7351, 0.8519], ["O", "2i", 0.0537, 0.8906, 0.3678], ["O", "2i", 0.1622, 0.8898, 0.8701], ["O", "2i", 0.1584, 0.5501, 0.7097], ["O", "2i", 0.326, 0.6379, 0.0395], ["O", "2i", 0.4181, 0.2735, 0.625], ["O", "2i", 0.45, 0.1482, 0.2163]], "relaxed_in": "r²SCAN+rVV10", "starting_structure": "a measured one from the Crystallography Open Database"}, "ground_state": {"method": "r²SCAN+rVV10", "program": "dft", "energy_above_hull_meV_per_atom": 0, "magnetic_order": "none"}, "notes_on_the_results": {"notes": ["No mode is imaginary at the wavevectors that were calculated. Between them the interpolation dips to 4i cm⁻¹ in a few modes, which is probably its own error.", "The zone's boundary is listed only where a wave doubles the cell. The softest mode there has 56% of its kinetic energy on Pb, 25% on Hg and 13% on O, and moves the atoms mostly along c. O moves furthest.", "The displacements are unsettled and may be far off, and the sums at 50 to 200 K are less sure than the rest, since they rest on the longest waves, which the interpolation makes too soft.", "The dispersion's lines are in the reciprocal axes of the conventional cell, and run from Γ up to the wave that doubles the primitive cell. A point with * is interpolated, which is least sure for the lowest branches, and can make a real mode imaginary. At ζ = 0 the longitudinal modes have their shift for that direction. Here the interpolation may well make the lowest modes too soft."]}, "run_times": {"this_property": ["r²SCAN+rVV10 single point, 271 runs: from 18 s (20 atoms, 96 k-points) to 1.9 min (40 atoms, 48 k-points) on 16 vCPUs (Intel Xeon), summing to 4.7 h.", "r²SCAN DFPT permittivity and Born charges with their ground state (20 atoms, 48 k-points, further k-points of its own for the field's response): 33 s on 16 vCPUs (AMD EPYC).", "phonopy, phonon spectrum and thermal properties from given force constants (20 atoms): 26 s on 4 vCPUs (Intel Xeon).", "phonopy, phonon density of states from given force constants (20 atoms): 8 s on 4 vCPUs (Intel Xeon).", "phonopy, phonon dispersion from given force constants (20 atoms): 2 s on 4 vCPUs (Intel Xeon).", "Together these used 76 vCPU-hours."]}}